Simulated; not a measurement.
{"formula": "BiSb7Te12", "space_group": "C2/m", "property": "point defect", "of": {"defect": "Eu on Bi's site"}, "method": {"name": "r²SCAN+rVV10 supercell at one k-point, searched from several starting structures in PBEsol, corrected for its size, and set against HSE06's band edges", "program": "VASP 6.6.1, with our DFT code for the band edges and the permittivity, and pydefect 0.10.1 for the correction", "known_error": "Levels of a 4f shell weren't checked against measurement, but in r²SCAN Eu's lay 1.1 and 2.9 eV nearer the valence band, in two crystals, than an empirical model of spectra puts them; formation energies were 0.5 eV off for Schottky and Frenkel pairs, nearly all in halides, and a like calculation of neutral oxygen vacancies was 0.8 eV off."}, "notes": ["Where Eu has a partly filled d or f shell, its levels are less sure, since r²SCAN misplaces such a shell. Spin–orbit coupling is left out, though it is strong in the f shell of Eu.", "The remaining notes are on the crystal's structure and ground state.", "The ground state's band edges weren't searched for again with spin–orbit coupling, so its gap with that may be too wide. The ground state's two gaps alone don't show whether spin–orbit coupling has inverted the bands.", "Without spin–orbit coupling, the gap in r²SCAN+rVV10 of a compound of Pb, Bi or Po can be far wider than the real one, as it is in PbTe and Bi₂Te₃.", "With spin–orbit coupling a gap in r²SCAN+rVV10 is usually too narrow, unless the bands are inverted, so it needn't be nearer the real one than the gap without."], "caution": "Some of these results are doubtful; see the notes after them.", "values": {"host_band_gap_eV": 0.48, "stable_charges": [0, -1], "further_charges_may_be_stable": true, "transition_levels": [{"charges": "0/-1", "above_valence_band_eV": null, "below_conduction_band_eV": null}], "formation_energy_with_fermi_level_at_valence_band_top_eV": {"0": null, "-1": 0.39, "-2": 0.98}, "formation_energy_with_fermi_level_in_mid_gap_eV": 0.14, "growth_for_these_energies": {"favours_the_defect": "most", "chemical_potentials_from_elements_at_0_K_eV": {"Eu": -3.69, "Bi": -0.45}, "in_equilibrium_with": ["solid Sb₂Te₃ from the Materials Project", "solid EuSbTe₃ (structure by analogy)"]}, "unpaired_electrons": {"-1": 7}}, "structure": {"cell": {"a": 14.898, "b": 17.192, "c": 11.474, "beta": 115.62}, "sites": [["Bi", "4i", 0.1035, 0, 0.8066], ["Sb", "4i", 0.3949, 0, 0.1879], ["Sb", "8j", 0.1004, 0.2498, 0.8055], ["Sb", "8j", 0.146, 0.375, 0.1919], ["Sb", "8j", 0.1477, 0.1257, 0.1908], ["Te", "2a", 0, 0, 0], ["Te", "2b", 0, 0.5, 0], ["Te", "4g", 0, 0.2499, 0], ["Te", "4i", 0.2198, 0, 0.6411], ["Te", "4i", 0.2852, 0, 0.3531], ["Te", "8j", 0.0341, 0.3754, 0.3547], ["Te", "8j", 0.0393, 0.1284, 0.3591], ["Te", "8j", 0.215, 0.2503, 0.6455], ["Te", "8j", 0.2491, 0.3741, -0.0004]], "relaxed_in": "r²SCAN+rVV10", "starting_structure": "an ordered model of a disordered alloy, made by putting other elements into a structure from the Materials Project or the Crystallography Open Database and relaxing it with the learned potential PET-OMat"}, "ground_state": {"method": "r²SCAN+rVV10", "program": "our DFT code", "energy_above_hull_meV_per_atom": 0, "magnetic_order": "none"}, "notes_on_the_results": {"notes": ["Charges from 0 to −2 were calculated, in a supercell of 80 atoms whose images lie 13.7 Å apart. There, at one mean-value k-point, away from Γ, VASP relaxed ten defect structures with PBEsol, and then, with r²SCAN+rVV10, the best at each charge that the defect held. A relaxation stops, often at its first step in the second functional, once it is predicted to gain under 4 meV more in the first or 8 meV in the second, and that gain is counted. One that runs out of steps may have up to 50 meV left. The size correction (after Kumagai and Oba) uses a static permittivity of 24 to over 200 by axis, from our DFT code's perturbation theory with r²SCAN. That functional gives this crystal a direct gap of only 0.34 eV, so the permittivity is a rough one, from a coarse k-mesh that avoids the points of high symmetry.", "Aligned by the mean electrostatic potential, HSE06's valence-band top lies 0.12 eV below r²SCAN+rVV10's, and its conduction-band bottom 0.05 eV above r²SCAN+rVV10's, whose gap is 0.31 eV with the supercell's settings. These values leave out spin–orbit coupling, which narrows the ground state's gap by 0.14 eV. Unless it is said below, a deep level stays put while those edges move, so its depth changes by that edge's shift.", "The level (0/−1) isn't given: a further hole may well be held like the one before it, but this method can't show how deeply. It isn't known whether the defect can turn positive.", "At a charge of −1, with seven unpaired electrons and 98% of the atoms' spin on one Eu, it has 6 Te at 3.18 Å, where Bi had 6 Te at 3.07 to 3.20 Å.", "These further numbers aren't settled. A state at a charge of 0 isn't counted, since some of the charge is in a band. If it is counted, then by r²SCAN+rVV10's own states, at 0, −1 and −2, (0/−1) lies 0.09 eV inside the valence band. A carrier in a wide orbital is counted from its band edge there, and moves with it from r²SCAN to HSE06. The energy of so spread a hole depends on the cell. At its one k-point, the perfect crystal's highest filled level lies 0.22 eV below the valence-band top.", "These numbers aren't settled, and are only for information. With the Fermi level at the valence-band top, the formation energy came out at 0.38 eV or less at a charge of 0. A bound isn't a run's energy, but that of the next charge with a weakly bound carrier added.", "With the Fermi level less than 0.10 eV below the conduction-band bottom its energy is below zero, so it would form until it had pushed the Fermi level back.", "At a charge of −2, where it isn't stable, the last carriers may be the band's own, which only so small a cell holds near the defect. Each charge's spin was set by Hund's rule. An electron that might trap itself beside it wasn't sought. Only the nearest neighbours are listed, so longer bonds may be left out."]}, "run_times": {"this_property": ["Our DFT code, r²SCAN single point (40 atoms, 8 k-points): 31 s on 4 vCPUs (Intel Xeon).", "Our DFT code, r²SCAN single point (40 atoms, 36 k-points): 30 s on 16 vCPUs (AMD EPYC).", "Our DFT code, r²SCAN single point with band energies, 4 runs (40 atoms, 3×3×3 k-mesh): from 37 s (bands at 30 k-points) to 77 s (bands at 59 k-points) on 16 vCPUs (AMD EPYC), summing to 3.2 min.", "Our DFT code, r²SCAN single point with band energies (40 atoms, 18 k-points, bands at 4 k-points): 75 s on 4 vCPUs (Intel Xeon 6975P-C).", "Our DFT code, HSE06 single point with band energies (40 atoms, 4 k-points, bands at 5 k-points): 10 min on 32 vCPUs (AMD EPYC).", "Our DFT code, r²SCAN DFPT permittivity and Born charges with their ground state (40 atoms, 9 k-points): 3.4 min on one H100 GPU.", "Our DFT code, r²SCAN DFPT Γ-point phonons with their ground state (40 atoms, 9 k-points): 11 s on one H100 GPU.", "pydefect, finite-size charge corrections, 9 runs: 2 to 4 s each on 4 vCPUs (AMD EPYC), summing to 28 s.", "Its runs, timed or not, include those on the perfect crystal, and any on an element, but not those behind its hull of competing phases."]}}